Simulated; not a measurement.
{"formula": "La3RuAl", "space_group": "P-1", "property": "orbital make-up of the electronic states", "method": {"name": "r²SCAN, with Löwdin's projections of the states", "program": "our DFT code", "known_error": "In our tests on 61 crystals, our DFT code and VASP agreed within 0.05 eV on a centre and 1 point on a share nine times in ten, but another choice of orbitals often changes a share by 10 to 60% of itself, and typically moves a centre by 0.1 eV, or by 0.3 for an early metal's d and 0.7 for a metal's p."}, "notes": ["Our DFT code projects the states on free atoms' orbitals, made orthogonal by Löwdin's method, and our own script averages over energy, so counts and shares are approximate.", "A shell's centre is the mean energy of the middle 80% of its filled states, over all its element's atoms, and its marks are the means around their 10% and 90% points. Its count includes its share of the bonds, so a formally empty shell has one too.", "Energies are from the Fermi level, and states are counted down to −12 eV, or −17 for La 5d and Al 3p. A shell may have gaps between its marks, so its centre is a mean and needn't be a level. Weight in a distant band can pull a mark far out, and the centre too.", "Densities of states are of both spins, and are converged to about 5%, except beside narrow peaks and in dips. Those at the Fermi level are averaged over about 0.1 eV, so beside a steep edge they take in its tail.", "The rest of the states lies in shells that aren't named, such as most elements' outer s, or in no orbital, as between the atoms. Most metals' empty p shells aren't projected on, so their neighbours' counts and shares take in part of that weight.", "The d shell of La is wide enough to take in part of the neighbours' states, so its weight in the filled states and at the Fermi level can be too high.", "The f shell of La is empty in the free atom, so its count is mixed in from other states, and its weight in the filled states and at the Fermi level depends much on the projection.", "The remaining notes are on the crystal's structure and ground state.", "The crystal's structure is within 0.1 Å of space group C2/m."], "values": {"filled_shells": {"La 5d": {"electrons_per_atom": 2.2, "centre_eV": -1.68, "lower_mark_eV": -3.6, "upper_mark_eV": -0.3}, "La 4f": {"electrons_per_atom": 0.2, "centre_eV": -1.46, "lower_mark_eV": -2.8, "upper_mark_eV": -0.2}, "Ru 4d": {"electrons_per_atom": 7.4, "centre_eV": -2.2, "lower_mark_eV": -3.0, "upper_mark_eV": -1.1}, "Al 3p": {"electrons_per_atom": 2.1, "centre_eV": -1.56, "lower_mark_eV": -3.8, "upper_mark_eV": -0.5}}, "states_at_the_fermi_level_per_eV_per_atom": 0.6, "mean_states_per_eV_per_atom_in_ranges_from_the_fermi_level": {"−1.5 to 0 eV": 0.91, "−0.3 to 0 eV": 0.78, "0 to 0.3 eV": 0.75, "0 to 1.5 eV": 0.99}, "shares_at_the_fermi_level_percent": {"La 5d": 59, "Al 3p": 9, "Ru 4d": 8, "La 4f": 7, "the rest": 16}, "states_at_the_fermi_level_per_eV_per_atom_of_its_element": {"La 5d": 0.59, "La 4f": 0.07, "Ru 4d": 0.25, "Al 3p": 0.27}}, "structure": {"cell": {"a": 5.498, "b": 6.457, "c": 9.6, "alpha": 108.91, "beta": 90.11, "gamma": 115.07}, "sites": [["La", "2i", 0.1181, 0.2369, 0.2529], ["La", "2i", 0.1468, 0.2928, 0.6374], ["La", "2i", 0.3723, 0.7458, 0.0737], ["Ru", "2i", 0.0999, 0.197, 0.9339], ["Al", "2i", 0.413, 0.8264, 0.5595]], "relaxed_in": "r²SCAN", "starting_structure": "a calculated one from the Alexandria database"}, "ground_state": {"method": "r²SCAN", "program": "our DFT code", "energy_above_hull_meV_per_atom": 89, "magnetic_order": "none"}, "notes_on_the_results": {"notes": ["Within 1.5 eV of the Fermi level the density of states, per eV and atom and averaged over about 0.1 eV, is highest (1.56) at the upper end of that range. Within 1.5 eV of the Fermi level it is lowest (0.54) at −0.35 eV."]}, "run_times": {"this_property": ["Our DFT code, r²SCAN single point with density of states (10 atoms, 196 k-points, 1,344-point k-mesh for the density of states): 81 s on 16 vCPUs (AMD EPYC)."]}}